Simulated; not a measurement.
{"what": "Modifying a surface, as before an etch: O replaced by 2 F, on bare rutile TiO₂(110)", "coverage": "9 exchanges in the cell, which is 7.8 per nm², or 3/2 for each (1×1) cell of the unreconstructed face", "series": "The coverage changes, through 1, 2, 3, 4, 6 and 9 in the cell.", "method": "Plane-wave PAW DFT in our DFT code, with a smooth cutoff centred on 570 eV, a Γ-centred 2×2 mesh, a dipole correction, and Gaussian smearing of 0.02 eV, extrapolated to zero. Slabs and gases were relaxed in r²SCAN+rVV10. RPBE, rev-vdW-DF2 and HSE06 are single points on the r²SCAN+rVV10 structures and lattice, and of those only rev-vdW-DF2 has dispersion. The cell keeps the untreated lattice, so a modified layer can be strained. Energies have no zero-point, thermal or spin–orbit terms, and none is a barrier. Each slab's energy had a search for lower electronic states, spin-polarised ones included (a lighter one in HSE06). Each gas is the lowest of a few shapes, in each functional's own lowest spin, which needn't be the measured ground state.", "starting_surface": "Ti₃₆H₁₂O₇₈, over 114.8 Å². The slab was cut from the bulk crystal, with 3 trilayers, of which the lowest is held. Its back has split water, which stands in for the crystal below. Binding on this face swings with the number of layers. On the bare slab, split water is bound about 0.1 eV (8%) more strongly than the mean for six and seven layers, and NH₃ within 2% of it. The slab's highest filled level lies in its lower half, about 0.3 eV inside the upper half's gap.", "search": "Basin hopping with short anneals, on the learned potentials PET-MAD-XS and PET-MAD-S (1.6), which have no spin, tried 28,750 structures, with the added atoms on the surface, in its bonds and beneath it. From the lowest, 400 more were tried on another learned potential. The lowest structures from other starting surfaces and with other added elements were also tried here, first on a learned potential. The surface's own atoms could move, but none was added or lost beyond the exchange, which fixes only the net composition. A structure didn't count if a molecule had come off, if two like added atoms had bonded, if one lay among the held atoms, or if it stood over 6 Å above the starting top. DFT calculated 20 of them and relaxed 18, with PET-MAD-S choosing the optimiser's steps. The lowest in this cell needn't be the real surface's form, nor one that it can reach.", "known_errors": "This surface's values haven't been checked against measurements. On elemental metals, r²SCAN+rVV10 overbound 14 measured adatoms by a mean 12% of their bonds (0.41 eV), and RPBE erred by 5%. Against nine measured enthalpies of reactions among main-group gases, the bare electronic energies were off by a mean 2% (0.16 eV) in r²SCAN+rVV10, 8% in RPBE, 5% in rev-vdW-DF2 and 2% in HSE06. Against four of tungsten's fluorides, which also lack spin–orbit coupling, r²SCAN+rVV10 overbound by a mean 7% (0.9 eV). Removal energies haven't been checked against measurements, and aren't etch rates. They can jump by several eV between coverages, with how well the hole heals. Of about 1,600 whose remaining atoms another calculation also reached, a fifth were over 10% lower with the rest in its lowest known form. RPBE's removal energies can be far below the others'. In one test each on Si, TiN and HfO₂, relaxing the slabs in RPBE at its own volume raised them by 1, 5 and 19% (up to 0.65 eV), which closed under a fifth of that difference. A second search, twice as hard and from another seed, ended over 0.05 eV a cell above or below the first in 3 of 78 plain overlayers, and in 33 of 76 rebuilt layers. Those 33 differed by a median 3% of the mean reaction energy (0.04 eV), and four by over 10%. On the same structures and one k-point, VASP differed from our DFT code by a mean 0.7% in both 173 reaction energies (0.01 eV) and 100 removal energies (0.03 eV). Lower structures can still have been missed. A rebuilt layer's shift of levels depends on the structure that its search ended in, which all the methods share. In 76 such layers a second search moved it by a mean 22% (0.24 eV) in r²SCAN+rVV10, and by up to 2 eV, with a change of sign. It moved 78 plain overlayers' shifts by a mean 4%, and seven of those by 0.05 to 0.5 eV.", "lowest_structure_in_r²SCAN+rVV10": "Back bonds broken in the cell, besides those of the atoms that were exchanged: 4. Added atoms that lie beneath a neighbour: 8. Atoms other than H, N, O, S and halogens that lie over 1.2 Å from the starting places that they best match: 3 Ti (up to 2.0 Å; 3 lifted by over 1.5 Å, and at most 1.6).", "reaction_energies_eV (negative is downhill)": [{"reaction": "O(surface) + 2 HF(g) → 2 F(surface) + H₂O(g)", "mean_from_the_starting_surface": {"r²SCAN+rVV10": -1.42, "RPBE": -1.03, "rev-vdW-DF2": -1.22, "HSE06": -1.19}, "methods_on_its_sign": "they agree", "mean_from_6_to_9_in_the_cell": {"r²SCAN+rVV10": -1.14, "RPBE": -1.04, "rev-vdW-DF2": -0.99, "HSE06": -1.02}}, {"reaction": "O(surface) + F₂(g) → 2 F(surface) + 1/2 O₂(g)", "mean_from_the_starting_surface": {"r²SCAN+rVV10": -4.56, "RPBE": -4.07, "rev-vdW-DF2": -4.21, "HSE06": -4.38}, "methods_on_its_sign": "they agree"}], "taking_off_an_atom": {"about": "The energy to take one atom of the surface into the gas, alone or with ligands from within 5 Å. PET-MAD-S ranked up to 12 unlike atoms that have enough within that reach, mostly with only their own and the nearest others, and DFT relaxed what the easiest of those left behind. That had no further search, so each value is an upper bound on its reaction's energy in this cell. A lone atom was taken from a modified site. Bonds and moves are net changes, since a like atom can drop into the hole. Only these products were tried.", "from_this_surface": [{"leaves_as": "TiF₄(g)", "its_unpaired_electrons_in_r²SCAN+rVV10": 0, "energy_eV": {"r²SCAN+rVV10": 4.04, "RPBE": 1.27, "rev-vdW-DF2": 3.2, "HSE06": 2.81}, "methods_on_the_sign": "they agree", "bonds_cut": {"Ti–F": 4, "Ti–O": 1}, "its_ligands": "It had 4 of its 4 ligands already.", "atoms_tried": 9, "largest_move_of_the_rest_Å": 0.43, "with_the_rest_in_its_lowest_known_form": {"about": "Another calculation reached a lower structure of the remaining atoms, from another starting surface on the same held atoms. Getting there from this one may take several hops, which weren't calculated.", "energy_eV": {"r²SCAN+rVV10": 1.87, "RPBE": 0.21, "rev-vdW-DF2": 1.34, "HSE06": 0.88}}}]}, "the_modified_layer": {"about": "All in r²SCAN+rVV10, as means over each group. For the surface's own atoms, two numbers are the values before and after the modification. Bonds are judged by distance. A back bond joins two of the starting surface's atoms, other than H and terminal groups, and counts as broken once it's 25% longer or another atom has gone into it. ICOHP (more negative for a stronger covalent bond, and not a bond energy) and the bond order ICOBI come from our DFT code's own, still provisional projection, and compare only between bonds of the same elements. Bader's charges are left out where their basins are in doubt. Löwdin's depend on the projection, and show only trends.", "added_atoms": [{"atoms": "7 F, bonded to 2 Ti", "height_over_those_Å": 0.8, "Bader_charge_e": -0.7, "Löwdin_charge_e": -0.47, "F–Ti": {"length_Å": 1.994, "range_Å": [1.91, 2.1], "ICOHP_eV": -3.22, "ICOBI": 0.4}}, {"atoms": "5 F, bonded to 2 Ti, with at least one of those over 0.6 Å above it", "height_over_those_Å": 0.15, "Bader_charge_e": -0.72, "Löwdin_charge_e": -0.48, "F–Ti": {"length_Å": 2.011, "range_Å": [1.9, 2.16], "ICOHP_eV": -3.21, "ICOBI": 0.38}}, {"atoms": "3 F, bonded to 3 Ti, with at least one of those over 0.6 Å above it", "height_over_those_Å": -0.76, "Bader_charge_e": -0.77, "Löwdin_charge_e": -0.52, "F–Ti": {"length_Å": 2.131, "range_Å": [2.1, 2.17], "ICOHP_eV": -2.1, "ICOBI": 0.23}}, {"atoms": "3 F, bonded to 1 Ti", "height_over_those_Å": 1.73, "Bader_charge_e": -0.57, "Löwdin_charge_e": -0.35, "F–Ti": {"length_Å": 1.737, "ICOHP_eV": -6.68, "ICOBI": 1.01}}], "lowest_and_highest_added_atom_over_the_starting_top_Å": [-2.65, 2.3], "mean_distance_to_the_nearest_like_added_atom_Å": {"F": 2.58}, "the_surface's_atoms": [{"atoms": "5 Ti, bonded to 1 F of the added atoms", "rise_Å": -0.15, "Bader_charge_e": [2.36, 2.4], "change_of_Löwdin_charge_e": 0.05, "back_bonds_an_atom": {"before": 6.0, "kept": 5.0, "lost_in_the_exchange": 1.0}, "kept_back_bonds": {"to": "O", "length_Å": [2.001, 1.952], "ICOHP_eV": [-3.8, -4.21], "ICOBI": [0.539, 0.617]}}, {"atoms": "9 Ti, bonded to 2 F of the added atoms", "rise_Å": 0.07, "Bader_charge_e": [2.33, 2.37], "change_of_Löwdin_charge_e": 0.03, "back_bonds_an_atom": {"before": 5.3, "kept": 4.0, "lost_in_the_exchange": 1.3}, "kept_back_bonds": {"to": "O", "length_Å": [1.917, 1.904], "ICOHP_eV": [-4.71, -4.91], "ICOBI": [0.722, 0.759]}}, {"atoms": "2 lifted Ti, bonded to 4 F of the added atoms", "rise_Å": 1.62, "Bader_charge_e": [2.34, 2.41], "change_of_Löwdin_charge_e": 0.15, "back_bonds_an_atom": {"before": 6.0, "kept": 2.0, "broken": 1.5, "lost_in_the_exchange": 2.5}, "kept_back_bonds": {"to": "O", "length_Å": [1.817, 1.835], "ICOHP_eV": [-6.06, -5.72], "ICOBI": [0.99, 0.925]}}, {"atoms": "1 lifted Ti, bonded to 5 F of the added atoms", "rise_Å": 1.59, "Bader_charge_e": [2.34, 2.44], "change_of_Löwdin_charge_e": 0.19, "back_bonds_an_atom": {"before": 6.0, "kept": 1.0, "broken": 1.0, "lost_in_the_exchange": 4.0}, "kept_back_bonds": {"to": "O", "length_Å": [1.818, 1.772], "ICOHP_eV": [-6.04, -6.77], "ICOBI": [0.986, 1.173]}}], "broken_back_bonds_in_the_cell": 4}, "levels_eV": {"about": "The edges are the highest filled and lowest empty levels on the mesh, from the vacuum over the top face. The whole slab's are often states of its untreated back, so the upper half's take only levels with a third or more of their weight above about the starting slab's middle, and can jump by 1 eV or more as a level crosses that share. They are a thin slab's, which may be surface states, and aren't the bulk's ionisation energy or electron affinity.", "edges": {"r²SCAN+rVV10": {"before": {"whole_slab": [-7.53, -5.29], "upper_half": [-7.93, -5.29]}, "after": {"whole_slab": [-8.9, -6.67], "upper_half": [-9.08, -6.46]}}, "HSE06": {"before": {"whole_slab": [-8.27, -4.87], "upper_half": [-8.65, -4.87]}, "after": {"whole_slab": [-9.74, -6.36], "upper_half": [-9.92, -6.14]}}}, "rise_of_the_vacuum_level_over_the_held_atoms'_potential": {"r²SCAN+rVV10": 1.45, "RPBE": 1.41, "rev-vdW-DF2": 1.36, "HSE06": 1.55}}, "other_structures": {"others_that_r²SCAN+rVV10_relaxed_to_within_0.01_to_0.2_eV_a_cell": 6, "some_with_other_sites_or_bonds (which needn't be the next lowest)": [{"r²SCAN+rVV10_energy_above_this_one_eV_a_cell": 1.01, "added_atoms": "10 F bonded to 2 Ti; 8 F bonded to 1 Ti. Broken bonds of the surface's own: 0. New ones: 2."}]}, "structure": {"about": "Relaxed in r²SCAN+rVV10, in Cartesian Å, and without its 60 deepest atoms.", "cell": [[10.972, 0.0, 0.0], [3.312, 10.46, 0.0], [0.0, 0.0, 30.0]], "added": ["F 5.86 9.44 14.38", "F 12.12 5.96 14.36", "F 7.38 2.42 14.33", "F 7.33 4.62 12.58", "F 3.82 10.14 12.57", "F 2.54 1.15 12.57", "F 12.08 8.12 12.57", "F 10.06 6.64 12.57", "F 5.33 3.12 12.56", "F 6.67 0.95 12.06", "F 5.32 10.21 10.62", "F 6.81 3.23 10.62", "F 11.55 6.72 10.61", "F 11.40 4.18 9.44", "F 3.04 6.09 9.44", "F 9.26 2.61 9.43", "F 5.18 7.64 9.43", "F 6.66 0.70 9.43"], "others": ["Ti 5.77 9.55 12.65", "Ti 12.04 6.08 12.63", "Ti 7.33 2.66 12.61", "O 5.16 7.90 12.14", "O 9.04 2.69 12.14", "O 7.54 9.64 12.13", "O 2.82 6.17 12.13", "O 11.40 4.42 12.13", "Ti 4.06 6.96 11.07", "Ti 10.31 3.50 11.06", "O 9.11 0.05 10.96", "O 2.92 3.53 10.96", "O 7.67 7.01 10.96", "O 10.01 8.81 10.92", "O 5.26 5.32 10.91", "Ti 8.64 10.29 10.89", "O 11.46 1.85 10.89", "Ti 2.42 1.82 10.76", "Ti 4.70 3.45 10.76", "Ti 9.46 6.94 10.76", "Ti 11.94 8.80 10.76", "Ti 14.20 10.44 10.75", "Ti 7.17 5.31 10.72", "O 4.38 1.53 10.69", "O 9.14 5.01 10.68", "O 2.92 8.51 10.68", "O 7.80 9.57 9.45", "O 4.78 3.51 8.83", "O 2.38 1.74 8.83", "O 11.89 8.73 8.83", "O 9.53 7.00 8.83", "O 10.97 0.03 8.83", "O 7.13 5.24 8.83", "Ti 7.62 9.55 7.68", "O 5.67 9.70 7.58", "O 11.91 6.22 7.58", "O 7.16 2.74 7.57", "Ti 10.71 7.87 7.55", "Ti 1.20 0.87 7.55", "Ti 9.07 2.58 7.55", "Ti 2.86 6.06 7.54", "O 9.52 4.49 7.54", "O 3.30 7.97 7.54", "Ti 5.95 4.37 7.54", "O 4.77 1.02 7.54", "Ti 6.72 0.85 7.53", "O 2.42 4.19 7.53", "Ti 5.27 7.83 7.53", "Ti 11.47 4.34 7.53", "O 7.17 7.66 7.52", "O 8.64 0.71 7.52", "Ti 3.63 2.55 7.52", "Ti 13.15 9.53 7.50", "Ti 8.38 6.06 7.50", "O 11.02 2.44 7.45", "O 4.80 5.92 7.45", "O 9.59 9.42 7.44"]}, "run_times": ["r²SCAN+rVV10 relaxation of the starting surface in our DFT code, with other functionals' single points (126 atoms): 2,396 s on 16 vCPUs (Intel Xeon).", "r²SCAN+rVV10 relaxations of a gas in our DFT code, with other functionals' single points, 5 runs (2 to 5 atoms): 143 to 1,851 s each on 8 vCPUs (AMD EPYC).", "relaxations with the treatment undone, on the learned potential PET-MAD-S (1.6): 119 s on 16 vCPUs (Intel Xeon).", "HSE06 single points in our DFT code, from r²SCAN+rVV10's states, 2 runs (126 to 135 atoms): 1,237 to 2,988 s each on 32 vCPUs (AMD EPYC 9755, Intel Xeon).", "basin hopping on the learned potentials PET-MAD-XS and PET-MAD-S (1.6), 2 runs (135 atoms): 3,364 to 4,278 s each on 16 vCPUs (AMD EPYC).", "random changes to structures, with no calculation, 2 runs: 8 to 11 s each on 4 vCPUs (AMD EPYC, Intel Xeon).", "relaxations with a learned potential, and not DFT, 3 runs (135 atoms): 5 to 35 s each on one shared H100.", "r²SCAN+rVV10 relaxations of a coverage's candidates in our DFT code, with other functionals' single points (135 atoms): 8,082 s on 16 vCPUs (Intel Xeon).", "r²SCAN+rVV10 relaxations of the surfaces that products leave behind, in our DFT code, with other functionals' single points (130 atoms): 870 s on 16 vCPUs (AMD EPYC)."]}